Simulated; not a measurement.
{"formula": "Ba2Ca(BO3)2", "space_group": "C2/m", "property": "orbital make-up of the electronic states", "method": {"name": "r²SCAN, with Löwdin's projections of the states", "program": "our DFT code", "known_error": "In our tests on 61 crystals, our DFT code and VASP agreed within 0.05 eV on a centre and 1 point on a share nine times in ten, but another choice of orbitals often changes a share by 10 to 60% of itself, and typically moves a centre by 0.1 eV, or by 0.3 for an early metal's d and 0.7 for a metal's p."}, "notes": ["Our DFT code projects the states on free atoms' orbitals, made orthogonal by Löwdin's method, and our own script averages over energy, so counts and shares are approximate.", "A shell's centre is the mean energy of the middle 80% of its filled states, over all its element's atoms, and its marks are the means around their 10% and 90% points. Its count includes its share of the bonds, so a formally empty shell has one too.", "What a shell has below the lowest energy that is counted, as in the 2s bands of N, O and F, is left out, so its count can be short.", "Energies are from the valence-band top, and states are counted down to −12 eV, or −17 for Ba 5p. A shell may have gaps between its marks, so its centre is a mean and needn't be a level. Weight in a distant band can pull a mark far out, and the centre too.", "The shares of the highest filled and the lowest empty state are means over any states that are degenerate with them. Those within 0.3 eV can differ, since a flatter band nearby can outweigh that state.", "The rest of the states lies in shells that aren't named, such as most elements' outer s, or in no orbital, as between the atoms. Most metals' empty p shells aren't projected on, so their neighbours' counts and shares take in part of that weight.", "The empty d shells of Ba and Ca are projected on for the shares, and not for the counts.", "The d shells of Ba and Ca are wide enough to take in part of the neighbours' states, so their weight in the filled states can be too high.", "These states are calculated without spin–orbit coupling, which would split Ba 5p.", "The remaining notes are on the crystal's structure and ground state.", "The gap in r²SCAN is typically 20 to 30% too narrow, by our tests."], "structure": {"cell": {"a": 9.675, "b": 5.446, "c": 6.642, "beta": 119.55}, "sites": [["Ba", "4i", 0.2115, 0, 0.6846], ["Ca", "2a", 0, 0, 0], ["B", "4i", 0.4372, 0, 0.2449], ["O", "4i", 0.2772, 0, 0.1759], ["O", "8j", 0.0176, 0.2805, 0.2733]], "relaxed_in": "r²SCAN", "starting_structure": "a measured one from the Crystallography Open Database"}, "values": {"filled_shells": {"Ba 5p": {"electrons_per_atom": 5.9, "centre_eV": -10.63, "lower_mark_eV": -11.1, "upper_mark_eV": -9.6}, "B 2p": {"electrons_per_atom": 1.1, "centre_eV": -3.84, "lower_mark_eV": -4.9, "upper_mark_eV": -2.9}, "O 2p": {"electrons_per_atom": 5.2, "centre_eV": -2.19, "lower_mark_eV": -4.9, "upper_mark_eV": -0.5}}, "shares_within_0.3_eV_of_the_valence_band_top_percent": {"O 2p": 94, "Ba 5d": 3, "Ca 3d": 1, "the rest": 2}, "shares_within_0.3_eV_of_the_conduction_band_bottom_percent": {"Ba 5d": 69, "Ca 3d": 9, "O 2p": 6, "B 2p": 3, "the rest": 13}, "shares_of_the_highest_filled_state_percent": {"O 2p": 97, "Ba 5d": 1, "the rest": 2}, "shares_of_the_lowest_empty_state_percent": {"Ba 5d": 64, "Ca 3d": 10, "O 2p": 5, "B 2p": 2, "the rest": 19}}, "ground_state": {"method": "r²SCAN", "program": "our DFT code", "energy_above_hull_meV_per_atom": 0, "magnetic_order": "none"}, "notes_on_the_results": {"notes": ["The highest energy at which Ba 5p holds most of the states is −10.17 eV, and the next band begins 4.35 eV above that."]}, "run_times": {"this_property": ["Our DFT code, r²SCAN single point with density of states, 2 runs (11 atoms, 6×6×6 k-mesh, 13×13×13 k-mesh for the density of states): 23 s each on 16 vCPUs (AMD EPYC).", "Of these, the runs added for the analysis of the shells used 6.1 vCPU-minutes.", "Of these, the runs added for the analysis of the band edges used 6.1 vCPU-minutes."]}}